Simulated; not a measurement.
{"fragment": "SiCl3CH3", "formula": "SiCH3Cl3", "face": "NiSi₂(111)", "about": "Part of a network of reactions for the thermal atomic layer deposition of NiSi2 on itself. The slab was cut from the crystal at rev-vdW-DF2's lattice (a = 5.437 Å), and is 10.9 Å thick, with its lowest 50% of atoms held and Si outermost. In rev-vdW-DF2 it had the lowest surface energy of 18 endings of 9 low-index faces that aren't polar, each in its smallest cell, at chemical potentials midway between those of the film's equilibria with its two neighbouring solids. In rev-vdW-DF2's tests of this slab with Cl, CO and an adatom, a finer k-mesh than the energies' moved an energy of adsorption by up to 0.02 eV (2.5%), a wider cell (where the site was the same) by 0.009 eV (1.1%), and more held layers by 0.01 eV (1.2%), where the percentages are of those energies' mean size.", "method": "Plane-wave PAW DFT. rev-vdW-DF2 made the structures and vibrations, from starts that learned potentials proposed, and r²SCAN+rVV10, optB88-vdW and RPBE are single points on those structures. optB88-vdW is close kin to rev-vdW-DF2, so their agreement shows little, and RPBE has no dispersion, so it binds large fragments too weakly. A star marks what is adsorbed. Each fragment is alone in its cell on a clean face, where a film that grows is crowded and rough. Energies are electronic, with no zero-point energy unless they say so. The slab is Ni36Si72, with its lowest 54 atoms held, in a cell of 1.15 nm² by 30 Å, with a dipole correction. Its k-mesh is 2×2 shifted for structures and 3×3 shifted for energies, which are extrapolated from a Gaussian smearing of 0.2 eV. Each energy had a search for lower electronic states. rev-vdW-DF2's also tested for a magnet, and the other methods have spin only where it found one. Free molecules and solids were relaxed in rev-vdW-DF2 too, in cells and meshes of their own, and each method has one cutoff for them and the slab. Atoms count as bonded within 1.22 times the sum of their covalent radii plus 0.1 Å, and hollows of different stacking aren't told apart. Wavenumbers are with the slab held still, so by the reduced mass the stretch of a bond to one of its atoms is too low, by up to about half where that atom is much the lighter.", "search": "The learned potential PET-MAD relaxed 112 starts, which were made by bringing the free molecule down onto the face, so a form that lies behind a barrier isn't among them. It then tried 96 changes to the lowest. Another learned potential relaxed 144 more starts. DFT relaxed 5 of the proposed structures.", "known_errors": ["Against 9 binding energies of H, O and small molecules on Ru, Rh and Ir, derived from measurements, the mean absolute error was 0.33 eV (29% of the mean size) in rev-vdW-DF2, 0.49 (43%) in r²SCAN+rVV10, 0.33 (29%) in optB88-vdW and 0.29 (25%) in RPBE. In rev-vdW-DF2, all of them were too strong. RPBE's error is mostly that of NH₃ and two alkanes, which it binds too weakly or not at all. In rev-vdW-DF2, 7 differences between them of over 0.2 eV (0.61 on average) were 25% off, and 100% had the right sign. So rev-vdW-DF2 missed our pass mark (0.2 eV and 25%, with differences under 50% off and 85% right in sign). Trends between faces are barely tested. No measured case had a halogen, a precursor or a large ligand, or was on Mo or a compound.", "A random 75 early fragments were searched again, about three times as hard and from another seed. In rev-vdW-DF2 that found a state over 0.1 eV lower (3% of a mean formation energy) in 6 of them, by at most 0.8 eV. The larger ones among them had had about 50 to 65 starts on PET-MAD, where later ones have 112."], "adsorption_energy_eV": {"reaction": "SiCl3CH3(g) → SiCl3CH3*", "rev-vdW-DF2": -0.41, "r²SCAN+rVV10": -0.43, "optB88-vdW": -0.52, "RPBE": 0.22, "range": "0.74 eV, 187% of their mean size (0.11 eV without RPBE)", "signs": "differ, but only by RPBE's"}, "formation_energy_eV": {"reaction": "CH4(g) + SiH4(g) + 3 HCl(g) → SiCl3CH3* + 4 H2(g)", "rev-vdW-DF2": -2.79, "r²SCAN+rVV10": -2.92, "optB88-vdW": -2.98, "RPBE": -1.74, "range": "1.24 eV, 48% of their mean size (0.19 eV without RPBE)", "signs": "agree"}, "desorption": {"about": "Whole, by detailed balance with an ideal gas, assuming that every collision sticks with no barrier, on 15 sites a nm². It may react sooner. The adsorbate's atoms vibrate harmonically on a rigid slab, with imaginary modes and those under 50 cm⁻¹ raised to that, which understates the entropy of what is loosely bound.", "°C": [200, 300, 400], "rev-vdW-DF2_zero_point_change_on_adsorbing_eV": 0.01, "free_energy_of_adsorption_at_10_Pa_eV": {"rev-vdW-DF2": [0.8, 1.03, 1.27], "r²SCAN+rVV10": [0.78, 1.02, 1.25], "optB88-vdW": [0.68, 0.92, 1.16]}, "log10_rate_constant_per_s": {"rev-vdW-DF2": [12.3, 12.9, 13.2], "r²SCAN+rVV10": [12.2, 12.7, 13.1], "optB88-vdW": [11.1, 11.9, 12.4], "range": [1.2, 1.0, 0.8]}, "unbound_at_this_structure_or_too_weakly_bound_for_a_rate_in": ["RPBE"]}, "in_rev-vdW-DF2": {"bonded": "no bond to the slab", "bonds_to_the_slab_Å": "none, and the nearest contact is 3.15 Å", "own_bonds_Å": {"C1–H2": 1.1, "C1–H3": 1.1, "C1–H4": 1.1, "C1–Si5": 1.85, "Si5–Cl6": 2.06, "Si5–Cl7": 2.05, "Si5–Cl8": 2.06}, "bader_charge_e": -0.04, "bader_charges_e": {"C1": -0.75, "H2": 0.03, "H3": 0.04, "H4": 0.04, "Si5": 2.82, "Cl6": -0.75, "Cl7": -0.73, "Cl8": -0.75}, "work_function_eV": {"clean": 4.74, "with_it": 4.77}, "largest_move_of_a_slab_atom_Å": 0.01, "wavenumbers_cm-1": "14 16 28 36 42 47 150 153 160 209 212 220 422 537 553 735 788 789 1240 1386 1392 2942 3022 3036", "structure_Å": "C1 0.00 0.00 3.47; H2 -0.09 0.06 2.37; H3 -0.87 -0.53 3.87; H4 0.02 1.02 3.88; Si5 1.55 -0.89 3.93; Cl6 3.21 0.08 3.19; Cl7 1.75 -1.02 5.97; Cl8 1.55 -2.81 3.18"}, "run_times": ["a search for a fragment's poses with the learned potential PET-MAD (116 atoms): 631 s on 16 vCPUs (AMD EPYC).", "relaxations with a learned potential, and not DFT (116 atoms): 18 s on one shared H100.", "rev-vdW-DF2 relaxation of a slab, 6 runs (108 to 116 atoms): 33 to 744 s each on 16 vCPUs (AMD EPYC, Intel Xeon).", "rev-vdW-DF2 single point on a slab, with a search for lower electronic states, 3 runs (108 to 116 atoms): 26 to 335 s each on 16 vCPUs (AMD EPYC).", "r²SCAN+rVV10 single point on a slab, with a search for lower electronic states, 2 runs (108 to 116 atoms): 154 to 270 s each on 16 vCPUs (AMD EPYC).", "optB88-vdW single point on a slab, with a search for lower electronic states, 2 runs (108 to 116 atoms): 47 to 73 s each on 16 vCPUs (AMD EPYC).", "RPBE single point on a slab, with a search for lower electronic states, 2 runs (108 to 116 atoms): 34 to 49 s each on 16 vCPUs (AMD EPYC).", "rev-vdW-DF2 force constants of an adsorbate by finite differences in the DFT code, 2 runs (116 atoms): 448 to 1,074 s each on 16 vCPUs (AMD EPYC, Intel Xeon)."]}